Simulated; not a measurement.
{"formula": "Cs2LiIr(CN)6", "space_group": "Fm-3m", "property": "band gap", "method": {"name": "HSE06, without phonons or spin–orbit coupling, but for the values that name the coupling", "program": "dft", "known_error": "In our tests on nine compounds of Pd, Pt or Ir without moments, none an oxide, fluoride or chloride, HSE06 missed the measured gap by 0.3 eV on average, either way."}, "notes": ["If this gap lies between the filled and the empty d levels of Ir, excitations within that shell can absorb light far below it.", "The change that spin–orbit coupling makes to the gap is from HSE06 made self-consistent with it."], "values": {"band_gap_eV": 6.68, "gap_type": "indirect", "valence_top_at": "X", "conduction_bottom_at": "Γ", "least_direct_gap_eV": 7.11, "least_direct_gap_at": "Γ", "band_gap_with_spin_orbit_eV": 6.44, "least_direct_gap_with_spin_orbit_eV": 6.81}, "structure": {"cell": {"a": 10.719}, "sites": [["Cs", "8c", 0.25, 0.25, 0.25], ["Li", "4a", 0, 0, 0], ["Ir", "4b", 0.5, 0.5, 0.5], ["C", "24e", 0.3127, 0, 0], ["N", "24e", 0.2043, 0, 0]], "relaxed_in": "r²SCAN", "starting_structure": "a measured one from the Crystallography Open Database"}, "ground_state": {"method": "r²SCAN", "program": "dft", "energy_above_hull_meV_per_atom": 14, "band_gap_eV": 5.92, "band_gap_with_spin_orbit_eV": 5.71, "magnetic_order": "none"}, "run_times": {"this_property": ["HSE06 single point with band energies, 2 runs (16 atoms, 16 k-points): 14 s (bands at 4 k-points) and 14 s (bands at 1 k-point) on 16 vCPUs (AMD EPYC).", "HSE06+SOC single point with band energies (16 atoms, 16 k-points, bands at 1 k-point): 77 s on 16 vCPUs (AMD EPYC).", "Together these used 28 vCPU-minutes."]}}